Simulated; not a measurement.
{"formula": "BiPdSbO6", "space_group": "P312", "property": "second-order optical susceptibility", "method": {"name": "r²SCAN perturbation theory to third order, for the electrons at low frequency with the ions held", "program": "The DFT code, with our own scripts for the figures over directions", "known_error": "In our tests on CdTe, ZnGeP₂, GaAs and ZnO, whose gaps in r²SCAN are under 1.5 eV, the largest entries were 1.2, 1.2, 1.35 and 3.2 times those measured with infrared light (ZnO's by Zu et al., arXiv:2304.14532), and a smaller entry was far rougher."}, "notes": ["The response has local fields but no excitons, and keeps r²SCAN's own gap, which is about 1.4 eV on its k-mesh, though a mesh can miss the band edges.", "d is half of χ⁽²⁾, in Voigt's notation with x along a and z along c. Symmetry, and Kleinman's at low frequency, gives the entries that aren't listed, and all change sign in the inverted crystal.", "A powder's d is Kurtz and Perry's root mean square over orientations, which ignores phase matching. The largest d is a size, without its sign.", "A direction in square brackets is a lattice vector's.", "The tests that give the known error had no compound of Bi.", "The values leave out spin–orbit coupling.", "The remaining notes are on the crystal's structure and ground state.", "In our tests on compounds of Rh, Ir, Pd, Pt or Au with oxygen or a halogen, the gap in r²SCAN was typically 30 to 50% narrower than HSE06's, which may itself be too wide.", "With spin–orbit coupling a gap in r²SCAN is usually too narrow, so it needn't be nearer the real one than the gap without."], "values": {"powder_d_pm_per_V": 17.5, "largest_d_with_pump_and_harmonic_polarised_alike_pm_per_V": 25.4, "light_polarised_for_that_d": "along [1 −1 0]", "d_pm_per_V": {"d22": 25.4}, "refractive_indices_for_light_polarised": {"across c": 2.669, "along c": 2.528}, "miller_ratio_pm_per_V": 0.086}, "structure": {"cell": {"a": 5.238, "c": 4.995}, "sites": [["Bi", "1a", 0, 0, 0], ["Pd", "1d", "1/3", "2/3", 0.5], ["Sb", "1f", "2/3", "1/3", 0.5], ["O", "6l", -0.001, 0.364, 0.2809]], "relaxed_in": "r²SCAN", "starting_structure": "a calculated one, made by putting other elements into a structure from the Materials Project or the Crystallography Open Database and relaxing it with the learned potential PET-OMat"}, "ground_state": {"method": "r²SCAN", "program": "dft", "energy_above_hull_meV_per_atom": 0, "magnetic_order": "none"}, "notes_on_the_results": {"notes": ["Miller's ratio is the powder's d over the cube of the mean linear susceptibility. The run bounds its own numerical error at 0.14 pm/V in an entry of d."]}, "run_times": {"this_property": ["r²SCAN DFPT Raman tensors and χ⁽²⁾ with their ground state (9 atoms, 5×5×5 k-mesh, 7×7×7 k-mesh for the density and further k-points of its own for the field's response): 51 s on 16 vCPUs (AMD EPYC)."]}}